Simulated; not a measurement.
{"formula": "MgPd8Ga2", "space_group": "C2/m", "property": "electric field gradients and quadrupole couplings", "method": {"name": "r²SCAN", "program": "our DFT code", "known_error": "In our tests on 74 crystals, 83 quadrupole couplings of various elements lay typically 10% from the measured ones, and within 25% four times in five, though small ones can be far off."}, "notes": ["The gradients are for atoms at rest. Vzz is the tensor's principal value of largest size. A coupling is the size of eQVzz/h, for the isotope's tabulated quadrupole moment Q (Stone, IAEA, INDC(NDS)-0833, 2021). A site's number counts its element's sites in the structure's order."], "caution": "Some of these results are doubtful; see the notes after them.", "structure": {"cell": {"a": 13.585, "b": 4.083, "c": 6.294, "beta": 109.97}, "sites": [["Mg", "2a", 0, 0, 0], ["Pd", "4i", 0.104, 0, 0.4706], ["Pd", "4i", 0.1779, 0, 0.9311], ["Pd", "4i", 0.346, 0, 0.7784], ["Pd", "4i", 0.4591, 0, 0.2705], ["Ga", "4i", 0.2828, 0, 0.3398]], "relaxed_in": "r²SCAN", "starting_structure": "a calculated one from the Alexandria database"}, "values": {"sites": {"Mg": {"Vzz_1e21_V_per_m2": -0.72, "asymmetry": 0.27, "isotope": "25Mg", "quadrupole_coupling_size_MHz": 3.44, "highest_NQR_line_MHz": 1.02}, "Pd1": {"Vzz_1e21_V_per_m2": 2.54, "asymmetry": 0.06, "isotope": "105Pd", "quadrupole_coupling_size_MHz": 40.5, "highest_NQR_line_MHz": 12.1}, "Pd2": {"Vzz_1e21_V_per_m2": 2.78, "asymmetry": 0.48, "isotope": "105Pd", "quadrupole_coupling_size_MHz": 44.4, "highest_NQR_line_MHz": 12.8}, "Pd3": {"Vzz_1e21_V_per_m2": -4.64, "asymmetry": 0.68, "isotope": "105Pd", "quadrupole_coupling_size_MHz": 74.1, "highest_NQR_line_MHz": 20.7}, "Pd4": {"Vzz_1e21_V_per_m2": 3.86, "asymmetry": 0.05, "isotope": "105Pd", "quadrupole_coupling_size_MHz": 61.5, "highest_NQR_line_MHz": 18.5}, "Ga": {"Vzz_1e21_V_per_m2": -3.55, "asymmetry": 0.67, "Vzz_axis": "at 20° to its shortest bond (to Pd)", "isotope": "69Ga", "quadrupole_coupling_size_MHz": 14.7, "highest_NQR_line_MHz": 7.87}}}, "ground_state": {"method": "r²SCAN", "program": "our DFT code", "energy_above_hull_meV_per_atom": 30, "magnetic_order": "none"}, "notes_on_the_results": {"notes": ["By Löwdin's projections, Ga's p orbital along the axis of Vzz holds 0.77 electrons, and the two across it 0.70 each on average. These counts move charge from anions to cations, so they compare only between sites with like neighbours, and to about 0.03 electron. In our tests an imbalance of under 0.2 electron followed the gradient poorly.", "The gradient at Pd1, Pd2, Pd3 and Pd4 is what is left of large parts that cancel. In our repeats of gradients over 0.3 × 10²¹ V/m² that passed our other checks, our DFT code's and VASP's sizes differed by over a quarter at 3 of 36 sites of Pd and 12 of 55 of Pt.", "At Mg, Pd1, Pd2, Pd3 and Pd4, a coarser mesh of k-points may change the gradient by up to a quarter, or by 0.04 × 10²¹ V/m² where it is small."]}, "run_times": {"this_property": ["Our DFT code, r²SCAN single point with electric field gradients, 2 runs (11 atoms): 12 s (560 k-points) and 25 s (1,250 k-points) on 16 vCPUs (AMD EPYC).", "Our DFT code, r²SCAN single point (11 atoms, 560 k-points): 30 s on 16 vCPUs (AMD EPYC).", "Together these used 18 vCPU-minutes."]}}